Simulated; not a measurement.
{"formula": "K4SnO4", "space_group": "P-1", "property": "refractive index and optical absorption", "method": {"name": "r²SCAN by independent particles, moved to HSE06's gap, without excitons, local fields, phonons or spin–orbit coupling", "program": "dft", "known_error": "In our tests on 54 crystals with direct gaps over 1.2 eV, it missed the refractive index measured below the gap by 3% on average, while Abbe numbers were about a quarter too high, and absorption near the edge was often only half the measured."}, "notes": ["The remaining notes are on the crystal's structure and ground state.", "The gap in r²SCAN is typically 20 to 30% too narrow, by our tests."], "values": {"refractive_index_at_long_wavelengths": 1.65, "electronic_permittivity": 2.72, "refractive_index_at_589_nm": 1.68, "refractive_index_at_589_nm_by_polarisation": {"at 39° from c": 1.67, "at 11° from b": 1.68, "at 39° from a": 1.7}, "birefringence_at_long_wavelengths": 0.023, "birefringence_at_589_nm": 0.025, "abbe_number": 27, "onset_of_direct_absorption_at_1_per_μm_eV": 4.17, "onset_above_band_gap_eV": 0.16, "onset_of_direct_absorption_at_10_per_μm_eV": 4.64, "direct_absorption_at_589_nm_per_μm": 0, "efficiency_of_an_ideal_solar_cell_0.5_μm_thick_by_direct_absorption_percent": 0.0}, "structure": {"cell": {"a": 6.502, "b": 6.516, "c": 9.736, "alpha": 71.77, "beta": 79.76, "gamma": 67.15}, "sites": [["K", "2i", 0.2224, 0.4604, 0.1157], ["K", "2i", 0.2417, 0.2622, 0.5258], ["K", "2i", 0.2573, 0.9129, 0.3314], ["K", "2i", 0.2746, 0.0112, 0.9409], ["Sn", "2i", 0.2785, 0.6549, 0.7467], ["O", "2i", 0.0327, 0.7964, 0.8787], ["O", "2i", 0.1324, 0.66, 0.585], ["O", "2i", 0.4641, 0.3419, 0.8544], ["O", "2i", 0.4679, 0.8468, 0.6921]], "relaxed_in": "r²SCAN", "starting_structure": "a measured one from the Crystallography Open Database"}, "ground_state": {"method": "r²SCAN", "program": "dft", "energy_above_hull_meV_per_atom": 0, "magnetic_order": "none"}, "notes_on_the_results": {"notes": ["Every transition is moved up by 1.02 eV, which makes the least direct gap 4.07 eV, as in HSE06. The band gap in HSE06 is 4.01 eV, and without phonons nothing is absorbed between the two.", "The transition across r²SCAN's least direct gap, at Γ, is weak: its Kane energy 2|p|²/m is 0.23 eV, as a mean over polarisations. That is summed over the 2 transitions within about 0.03 eV of the lowest. The first transition at that point whose mean Kane energy is 1 eV or more lies 0.21 eV higher.", "Some polarisation reaches 1 per μm at 4.12 eV, and at 4.26 eV all of them do, a spread of 0.14 eV. The first polarisation lies at 39° from c and the last at 17° from a, 81° apart.", "Up to 11 eV, the mean ε₂, smoothed, has peaks of 1.8 at 6.0 eV and 2.5 at 8.1 eV.", "The onsets share the error of HSE06's gap. In our tests on crystals other than halides to which it gave 4 to 6 eV, HSE06 missed 14 measured band gaps by 0.4 eV on average, nearly always too narrow, and 28 edges of absorption by as much, either way."]}, "run_times": {"this_property": ["HSE06 single point with band energies (18 atoms, 32 k-points, bands at 4 k-points): 38 s on 16 vCPUs (AMD EPYC).", "r²SCAN single point with independent-particle optics, 2 runs (18 atoms, 60 k-points): 14 s (1 k-point for the optics, 33 empty bands) and 2.9 min (70 empty bands) on 16 vCPUs (AMD EPYC).", "Together these used 61 vCPU-minutes."]}}